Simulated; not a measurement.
{"material": "amorphous SiO₂/largely crystalline HfO₂ with an oxide layer of 75% Ti and 25% V", "family": "dipole layers between amorphous silica and largely crystalline hafnia", "design": {"dopant": "V", "codopant": "Ti", "share": 75}, "added_cations_1e14_per_cm2": {"Ti": 5.44, "V": 1.81}, "method": "Learned potentials made this structure. NEP89 quenched the two films, and PET-MAD relaxed them, and then, with every mass set to 25 u, melted the middle of the stack at 5000 K, held it at 3200 K for 4.5 ps, cooled it to 1400 K in 9 ps and then to 100 K, and relaxed it. r²SCAN at 500 eV (PAW, Γ point, dipole correction) then relaxed it for up to 12 steps, towards 0.12 eV/Å. Atoms tagged 0 stayed where the potentials put them, and those tagged 2 moved as one body. The undoped stacks' and crystalline oxides' values were calculated beforehand in the DFT code, with the same PAW files. A threshold shift is the vacuum step of a blank, which is the same stack with a layer of HfO₂, less this stack's.", "check_against_measurements": "This method missed its check: for six elements, differences between mean shifts were 0.32 V off, where 0.25 was allowed and predicting no change gives 0.44. That supports a large change's direction, and not its size. The other quantities are unchecked. Measured with Ti alone, in other stacks: about +0.25 V for 1 nm of its oxide (Maeng et al., Applied Physics Letters 96, 082905, 2010). No measured shift was compared for V.", "limits": "There is no silicon channel, gate metal or fixed charge, and the layer was put at the interface by hand. The potentials have no explicit long-range electrostatics. PET-MAD's energies favour large dipoles more than r²SCAN's do, so it probably exaggerates differences between layers. The slab's free faces can set its gap. The melt's height is fixed by an assumed volume for each oxide, which the added thickness mostly repeats.", "note": "This is one small glass. Its step scatters from glass to glass by 0.6 to 1.2 V, depending on the layer, so only the mean of many is a prediction. A state's shares are as the DFT code divides it among the atoms, and another division would give other shares.", "zero_of_the_shifts": "The blank only adds HfO₂ to HfO₂, which should shift nothing, yet its vacuum step lies 0.26 ± 0.05 V from that of the stack with no layer, for an unknown cause. So the zero of these shifts is unsure by about that much, and those from the blank were mostly more negative than the measured ones. This layer's mean shift is negative from the blank and positive from the stack with no layer, so the calculation doesn't show which way it moves a threshold.", "threshold_shift_of_all_cells_V": {"mean": -0.18, "standard_error": 0.066, "cells": 126, "mean_from_the_stack_with_no_layer": 0.095}, "r2SCAN": {"vacuum_step_hafnia_less_silica_eV": -2.3, "slab_gap_eV": 2.189, "highest_filled_state_shares": {"O": 0.94, "Si": 0.05, "Hf": 0.0, "Ti": 0.01, "V": 0.0}, "lowest_empty_state_shares": {"O": 0.26, "Si": 0.0, "Hf": 0.02, "Ti": 0.07, "V": 0.65}, "threshold_shift_V": 0.64, "largest_force_left_eV_per_angstrom": 0.109, "dopants": {"Ti": {"effective_coordination_number": 4.13, "oxygen_bond_angstrom": 1.853, "share_of_its_oxygens_on_Si": 0.38, "share_of_its_oxygens_on_Hf": 0.43}, "V": {"effective_coordination_number": 3.9, "oxygen_bond_angstrom": 1.724, "share_of_its_oxygens_on_Si": 0.12, "share_of_its_oxygens_on_Hf": 0.75}}, "Si_O_Si_bridges": 44, "oxygens_on_one_Si": 9, "O_O_bonds": 0}, "structure_from_the_learned_potentials": {"cell_angstrom": [10.5, 10.5, 29.0], "elements": "O O O O O O Si O O O O Si O Si O O O O O O Si Si O O O Si O O Si Si O O Si O O O Si Si O O O Si O Si O Si O O O O O Si Si Si O O Si Si O Si O Si O Si O O O Si O O O Si O Hf Hf O O Hf O Hf Hf O O Hf O O Hf O O O O O Hf Hf Hf O O O O O O Hf O Hf O O O Hf O Hf O Hf Hf Hf O O Hf O O O O O O Hf O O O O O O O O Hf O O O Hf Hf O O Hf Hf O O Ti O O Ti O O O Ti Ti V O V O O O O Ti O Ti O O O O O O", "tags": "0111001010010010101010111001010000101100101101000110011100100100110111011222112211222222211111112221222212221112211111212111122211211221212221111111111111111111111111111", "positions_angstrom": [[5.513, 0.102, 5.464], [9.357, 0.835, 9.683], [2.477, 7.129, 10.923], [7.96, 7.011, 11.814], [1.048, 9.253, 6.227], [4.401, 6.578, 8.352], [4.337, 3.639, 9.582], [0.268, 1.223, 5.423], [7.461, 1.844, 11.502], [9.171, 1.807, 7.409], [7.974, 6.078, 5.295], [5.885, 2.16, 11.855], [6.774, 4.021, 6.273], [9.333, 6.546, 8.036], [8.863, 9.944, 11.674], [2.059, 8.61, 8.541], [1.551, 9.709, 10.915], [5.366, 3.629, 8.355], [9.367, 6.411, 9.639], [2.837, 3.448, 8.914], [6.432, 7.402, 11.918], [8.251, 4.642, 6.073], [8.686, 1.727, 19.427], [10.358, 8.073, 11.324], [0.832, 5.406, 14.939], [6.03, 10.327, 8.478], [4.247, 4.987, 6.31], [6.756, 0.042, 9.919], [10.263, 1.562, 8.561], [4.972, 7.81, 9.276], [8.074, 7.434, 7.482], [4.642, 2.486, 6.056], [9.298, 1.867, 5.789], [9.106, 3.44, 5.351], [0.21, 0.829, 12.228], [2.879, 0.58, 5.963], [8.13, 0.54, 10.719], [2.81, 5.582, 11.233], [4.71, 0.629, 7.937], [7.489, 8.835, 5.368], [2.538, 1.056, 13.462], [4.408, 0.924, 6.347], [4.145, 4.988, 10.48], [1.417, 1.815, 12.536], [7.22, 0.104, 7.424], [5.426, 9.984, 13.373], [5.75, 8.758, 8.241], [9.016, 5.047, 7.462], [2.831, 7.26, 6.407], [2.05, 2.324, 11.138], [5.259, 0.83, 12.521], [1.318, 0.357, 6.343], [1.547, 7.996, 7.134], [1.608, 3.36, 9.974], [4.003, 8.876, 10.057], [1.498, 4.815, 10.662], [7.268, 7.373, 6.048], [4.265, 6.544, 6.73], [6.259, 8.872, 12.563], [5.257, 3.793, 6.742], [1.049, 0.831, 7.88], [9.434, 6.788, 11.214], [5.643, 7.14, 6.088], [7.098, 10.354, 5.812], [4.968, 2.514, 10.567], [5.912, 7.21, 10.413], [0.276, 7.023, 7.416], [0.095, 9.667, 11.825], [3.141, 5.169, 12.792], [0.264, 2.949, 9.222], [8.124, 0.929, 5.151], [2.404, 8.581, 10.143], [2.277, 10.099, 15.991], [0.346, 1.836, 23.419], [0.347, 7.09, 23.417], [5.599, 2.989, 23.84], [0.83, 7.665, 18.7], [2.155, 3.272, 18.397], [9.101, 8.24, 23.841], [9.098, 9.676, 22.313], [0.297, 0.68, 19.675], [9.205, 9.793, 20.173], [2.092, 8.238, 23.843], [7.346, 7.092, 23.422], [7.346, 0.586, 21.832], [3.846, 0.586, 21.83], [2.097, 4.425, 22.32], [5.597, 8.24, 23.849], [9.097, 5.798, 23.79], [5.698, 4.549, 20.177], [3.704, 2.474, 19.393], [3.638, 7.208, 18.458], [5.401, 8.414, 18.633], [2.246, 8.489, 17.336], [7.47, 0.208, 19.603], [9.042, 4.635, 20.189], [7.35, 3.312, 22.025], [3.847, 5.838, 21.835], [0.35, 5.829, 21.837], [8.43, 9.418, 16.103], [0.348, 3.303, 22.028], [3.846, 7.088, 23.421], [5.594, 0.548, 23.787], [2.096, 9.673, 22.312], [3.623, 4.69, 17.906], [0.347, 8.553, 22.019], [2.1, 5.796, 23.791], [5.598, 4.429, 22.316], [3.025, 7.336, 15.982], [3.603, 0.557, 19.609], [1.908, 1.161, 18.224], [5.596, 9.677, 22.318], [9.101, 4.427, 22.319], [7.232, 5.84, 19.649], [5.739, 8.649, 16.548], [5.998, 6.339, 17.908], [4.337, 6.002, 16.596], [5.515, 10.082, 20.073], [2.095, 2.985, 23.848], [8.365, 6.918, 16.753], [3.847, 3.311, 22.031], [10.484, 0.358, 15.104], [2.164, 4.914, 20.122], [4.081, 5.666, 19.73], [1.831, 2.893, 16.28], [9.096, 0.546, 23.785], [3.848, 8.56, 22.032], [0.346, 0.579, 21.834], [5.658, 7.164, 20.194], [9.877, 2.254, 16.934], [7.346, 5.839, 21.837], [0.39, 4.744, 18.142], [9.401, 8.426, 17.971], [9.097, 2.988, 23.845], [5.595, 5.798, 23.79], [6.644, 0.621, 17.561], [7.347, 1.842, 23.414], [0.269, 5.976, 19.684], [7.346, 8.56, 22.031], [2.096, 0.543, 23.784], [3.846, 1.838, 23.416], [9.364, 3.369, 18.483], [1.968, 10.077, 20.246], [8.969, 6.98, 19.388], [4.878, 4.907, 13.574], [4.008, 9.326, 13.788], [0.76, 9.154, 13.41], [9.782, 5.796, 14.035], [6.258, 10.491, 14.725], [1.072, 3.11, 13.475], [0.302, 8.256, 16.303], [1.937, 4.019, 14.786], [2.35, 9.947, 14.194], [6.77, 9.964, 16.302], [9.957, 5.605, 12.246], [7.537, 5.546, 16.364], [5.677, 3.429, 12.902], [5.992, 5.58, 15.41], [5.639, 6.349, 12.865], [3.8, 9.652, 18.174], [0.7, 1.12, 16.558], [7.432, 8.941, 18.552], [9.969, 9.043, 14.949], [8.499, 4.864, 15.121], [9.305, 7.482, 14.164], [0.538, 2.672, 19.568], [3.737, 4.601, 15.129], [7.757, 4.539, 17.844], [10.398, 10.25, 17.894]]}, "structure_after_r2SCAN": {"cell_angstrom": [10.5, 10.5, 29.0], "elements": "O O O O O O Si O O O O Si O Si O O O O O O Si Si O O O Si O O Si Si O O Si O O O Si Si O O O Si O Si O Si O O O O O Si Si Si O O Si Si O Si O Si O Si O O O Si O O O Si O Hf Hf O O Hf O Hf Hf O O Hf O O Hf O O O O O Hf Hf Hf O O O O O O Hf O Hf O O O Hf O Hf O Hf Hf Hf O O Hf O O O O O O Hf O O O O O O O O Hf O O O Hf Hf O O Hf Hf O O Ti O O Ti O O O Ti Ti V O V O O O O Ti O Ti O O O O O O", "tags": "0111001010010010101010111001010000101100101101000110011100100100110111011222112211222222211111112221222212221112211111212111122211211221212221111111111111111111111111111", "positions_angstrom": [[5.513, 0.102, 5.464], [9.357, 0.806, 9.677], [2.454, 7.114, 10.908], [7.916, 6.911, 11.827], [1.048, 9.253, 6.227], [4.401, 6.578, 8.352], [4.334, 3.631, 9.574], [0.268, 1.223, 5.423], [7.428, 1.826, 11.512], [9.171, 1.807, 7.409], [7.974, 6.078, 5.295], [5.84, 2.117, 11.837], [6.774, 4.021, 6.273], [9.333, 6.546, 8.036], [8.813, 9.922, 11.673], [2.059, 8.61, 8.541], [1.521, 9.657, 10.934], [5.366, 3.629, 8.355], [9.341, 6.398, 9.633], [2.837, 3.448, 8.914], [6.393, 7.334, 11.9], [8.251, 4.642, 6.073], [8.36, 1.709, 19.337], [10.295, 8.046, 11.334], [0.654, 5.358, 14.931], [6.03, 10.327, 8.478], [4.247, 4.987, 6.31], [6.746, 0.036, 9.919], [10.263, 1.562, 8.561], [4.971, 7.809, 9.267], [8.074, 7.434, 7.482], [4.642, 2.486, 6.056], [9.298, 1.867, 5.789], [9.106, 3.44, 5.351], [0.157, 0.811, 12.155], [2.879, 0.58, 5.963], [8.116, 0.536, 10.708], [2.776, 5.569, 11.208], [4.71, 0.629, 7.937], [7.489, 8.835, 5.368], [2.429, 1.014, 13.462], [4.408, 0.924, 6.347], [4.13, 4.969, 10.494], [1.355, 1.788, 12.492], [7.22, 0.104, 7.424], [5.354, 9.924, 13.305], [5.75, 8.758, 8.241], [9.016, 5.047, 7.462], [2.831, 7.26, 6.407], [2.045, 2.31, 11.128], [5.198, 0.756, 12.435], [1.318, 0.357, 6.343], [1.547, 7.996, 7.134], [1.605, 3.348, 9.96], [3.999, 8.856, 10.074], [1.472, 4.805, 10.631], [7.268, 7.373, 6.048], [4.265, 6.544, 6.73], [6.232, 8.8, 12.565], [5.257, 3.793, 6.742], [1.049, 0.831, 7.88], [9.394, 6.75, 11.207], [5.643, 7.14, 6.088], [7.098, 10.354, 5.812], [4.954, 2.493, 10.543], [5.918, 7.19, 10.382], [0.276, 7.023, 7.416], [0.035, 9.64, 11.803], [3.049, 5.167, 12.774], [0.252, 2.94, 9.233], [8.124, 0.929, 5.151], [2.399, 8.566, 10.138], [1.985, 10.052, 15.896], [0.012, 1.809, 23.32], [0.013, 7.064, 23.319], [5.266, 2.962, 23.742], [0.53, 7.618, 18.63], [1.84, 3.242, 18.303], [8.767, 8.213, 23.743], [8.764, 9.649, 22.215], [-0.022, 0.644, 19.582], [8.881, 9.77, 20.08], [1.758, 8.211, 23.745], [7.012, 7.065, 23.324], [7.012, 0.56, 21.734], [3.512, 0.559, 21.732], [1.763, 4.398, 22.222], [5.263, 8.213, 23.751], [8.763, 5.771, 23.692], [5.371, 4.52, 20.079], [3.378, 2.449, 19.313], [3.334, 7.183, 18.374], [5.093, 8.394, 18.534], [1.966, 8.427, 17.249], [7.152, 0.192, 19.507], [8.723, 4.601, 20.089], [7.016, 3.286, 21.927], [3.513, 5.811, 21.737], [0.016, 5.802, 21.739], [8.197, 9.323, 16.033], [0.014, 3.276, 21.93], [3.512, 7.062, 23.323], [5.26, 0.522, 23.689], [1.762, 9.646, 22.214], [3.306, 4.672, 17.824], [0.013, 8.526, 21.92], [1.766, 5.769, 23.693], [5.264, 4.402, 22.218], [2.784, 7.312, 15.888], [3.28, 0.53, 19.506], [1.598, 1.124, 18.137], [5.262, 9.65, 22.219], [8.767, 4.4, 22.221], [6.912, 5.806, 19.54], [5.452, 8.638, 16.461], [5.701, 6.314, 17.817], [4.075, 5.957, 16.507], [5.196, 10.056, 19.978], [1.761, 2.958, 23.75], [8.107, 6.868, 16.674], [3.513, 3.284, 21.933], [10.13, 0.359, 15.035], [1.832, 4.882, 20.033], [3.758, 5.637, 19.636], [1.592, 2.841, 16.205], [8.762, 0.519, 23.687], [3.514, 8.533, 21.934], [0.012, 0.552, 21.735], [5.349, 7.136, 20.093], [9.611, 2.247, 16.852], [7.012, 5.812, 21.739], [0.076, 4.71, 18.05], [9.107, 8.384, 17.878], [8.763, 2.961, 23.747], [5.261, 5.771, 23.692], [6.38, 0.611, 17.48], [7.013, 1.816, 23.316], [-0.054, 5.937, 19.592], [7.012, 8.533, 21.932], [1.762, 0.517, 23.686], [3.512, 1.812, 23.318], [9.055, 3.334, 18.392], [1.648, 10.041, 20.148], [8.642, 6.95, 19.292], [4.769, 4.854, 13.533], [3.941, 9.256, 13.723], [0.641, 9.164, 13.407], [9.634, 5.734, 13.983], [6.126, 10.464, 14.676], [0.954, 3.079, 13.404], [0.058, 8.212, 16.244], [1.765, 3.978, 14.744], [2.279, 9.868, 14.128], [6.548, 9.913, 16.264], [9.932, 5.556, 12.214], [7.301, 5.493, 16.246], [5.589, 3.355, 12.914], [5.757, 5.542, 15.321], [5.558, 6.279, 12.805], [3.494, 9.625, 18.073], [0.407, 1.087, 16.459], [7.127, 8.934, 18.429], [9.771, 9.018, 14.874], [8.278, 4.817, 15.026], [9.177, 7.426, 14.104], [0.224, 2.632, 19.477], [3.559, 4.524, 15.081], [7.452, 4.491, 17.73], [10.081, 10.225, 17.805]]}, "run_times": ["melt and quench of 2 cells with the learned potential PET-MAD, 64 runs (169 atoms): 1,965 to 6,290 s each on 4 vCPUs (AMD EPYC, Intel Xeon).", "r²SCAN relaxation, 128 runs (169 atoms): 113 to 1,026 s each on 16 vCPUs (AMD EPYC, Intel Xeon).", "HSE06 single point, 4 runs (169 atoms): 698 to 1,092 s each on 16 vCPUs (AMD EPYC, Intel Xeon)."]}